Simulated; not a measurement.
{"formula": "CmPt2Sn", "space_group": "P6_3/mmc", "property": "plasma frequency and Fermi velocity", "method": {"name": "r²SCAN", "program": "The DFT code and BoltzTraP2 26.3.1", "known_error": "In our tests on 28 metals, its plasma frequencies missed the measured ones by 13% in the median and were mostly too high, most of all in the magnets Fe and FeSn, at 1.7 and 2.6 times the measured."}, "notes": ["BoltzTraP2 interpolated the bands from 1920 irreducible k-points. The sums over the Fermi surface are at 300 K, without spin–orbit coupling. The plasma frequency is Drude's, unscreened. All electrons are taken to have one mean free path λ, which isn't calculated. Correlations that make electrons heavier are left out.", "In reality an actinide's 5f bands are much changed by spin–orbit coupling and by correlation, which are left out, so these figures are only a rough guide wherever those bands reach the Fermi level.", "These are the figures of the magnetic order that is given, and can change much with that order.", "The remaining notes are on the crystal's structure and ground state.", "Nearly all the compounds of Cm from which the hull is built are copies of like elements' compounds, so a missing competing phase is likelier than usual.", "r²SCAN can choose the wrong magnetic order in a metal."], "values": {"plasma_frequency_eV": 4.35, "rms_fermi_velocity_1e5_m_per_s": 5.93, "resistivity_times_mean_free_path_1e-16_ohm_m2": 16.4, "lowest_plasma_frequency_eV": 3.25, "highest_plasma_frequency_eV": 4.81, "resistivity_times_mean_free_path_along_best_axis_1e-16_ohm_m2": 13.7, "resistivity_times_mean_free_path_along_worst_axis_1e-16_ohm_m2": 26.8}, "structure": {"cell": {"a": 4.565, "c": 9.246}, "sites": [["Cm", "2c", "1/3", "2/3", 0.25], ["Pt", "4f", "1/3", "2/3", 0.586], ["Sn", "2a", 0, 0, 0]], "relaxed_in": "r²SCAN", "starting_structure": "a calculated one, made by putting other elements into a structure from the Materials Project or the Crystallography Open Database, with its cell estimated from like compounds, by learned potentials and a fit to DFT's volumes"}, "ground_state": {"method": "r²SCAN", "program": "dft", "energy_above_hull_meV_per_atom": 8, "magnetic_order": "antiferromagnetic"}, "notes_on_the_results": {"notes": ["The plasma frequency is 4.81 eV in the ab plane and 3.25 along c, with a root mean square of 4.35. On their own k-mesh, these sums have 0.43 states per eV and atom at the Fermi level.", "The resistivity times λ is 13.7 × 10⁻¹⁶ Ω m² in the ab plane and 26.8 along c, with a harmonic mean of 16.4."]}, "run_times": {"this_property": ["r²SCAN single point with band energies, 21 runs (16 atoms, 432 k-points, spin-polarised): from 2.1 min (bands at 54 k-points) to 12 min (bands at 274 k-points) on 16 vCPUs (Intel Xeon), summing to 1.8 h.", "BoltzTraP2, band interpolation and Boltzmann transport, 5 runs (16 atoms, 22 bands): from 6 s (54 irreducible k-points) to 31 s (1,920 irreducible k-points) on 4 vCPUs (Intel Xeon), summing to 66 s.", "Together these used 29 vCPU-hours."]}}